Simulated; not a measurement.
{"formula": "YPdAg", "space_group": "Cmcm", "property": "orbital make-up of the electronic states", "method": {"name": "r²SCAN, with Löwdin's projections of the states", "program": "our DFT code", "known_error": "In our tests on 61 crystals, our DFT code and VASP agreed within 0.05 eV on a centre and 1 point on a share nine times in ten, but another choice of orbitals often changes a share by 10 to 60% of itself, and typically moves a centre by 0.1 eV, or by 0.3 for an early metal's d and 0.7 for a metal's p."}, "notes": ["Our DFT code projects the states on free atoms' orbitals, made orthogonal by Löwdin's method, and our own script averages over energy, so counts and shares are approximate.", "A shell's centre is the mean energy of the middle 80% of its filled states, over all its element's atoms, and its marks are the means around their 10% and 90% points. Its count includes its share of the bonds, so a formally empty shell has one too.", "Energies are from the Fermi level, and states are counted down to −12 eV, or −17 for Y 4d. A shell may have gaps between its marks, so its centre is a mean and needn't be a level. Weight in a distant band can pull a mark far out, and the centre too.", "Densities of states are of both spins, and are converged to about 5%, except beside narrow peaks and in dips. Those at the Fermi level are averaged over about 0.1 eV, so beside a steep edge they take in its tail.", "The rest of the states lies in shells that aren't named, such as most elements' outer s, or in no orbital, as between the atoms. Most metals' empty p shells aren't projected on, so their neighbours' counts and shares take in part of that weight.", "The d shell of Y is wide enough to take in part of the neighbours' states, so its weight in the filled states and at the Fermi level can be too high."], "structure": {"cell": {"a": 4.529, "b": 9.576, "c": 5.651}, "sites": [["Y", "4c", 0, 0.3031, 0.25], ["Pd", "4c", 0, 0.6098, 0.25], ["Ag", "4a", 0, 0, 0]], "relaxed_in": "r²SCAN", "starting_structure": "a calculated one from the Alexandria database"}, "values": {"filled_shells": {"Y 4d": {"electrons_per_atom": 2.0, "centre_eV": -2.38, "lower_mark_eV": -5.1, "upper_mark_eV": -0.3}, "Pd 4d": {"electrons_per_atom": 9.3, "centre_eV": -3.19, "lower_mark_eV": -4.6, "upper_mark_eV": -2.5}, "Ag 4d": {"electrons_per_atom": 9.8, "centre_eV": -5.07, "lower_mark_eV": -5.8, "upper_mark_eV": -3.5}}, "states_at_the_fermi_level_per_eV_per_atom": 0.49, "mean_states_per_eV_per_atom_in_ranges_from_the_fermi_level": {"−1.5 to 0 eV": 0.41, "−0.3 to 0 eV": 0.5, "0 to 0.3 eV": 0.57, "0 to 1.5 eV": 0.61}, "shares_at_the_fermi_level_percent": {"Y 4d": 52, "Pd 4d": 7, "Ag 4d": 5, "the rest": 37}, "states_at_the_fermi_level_per_eV_per_atom_of_its_element": {"Y 4d": 0.76, "Pd 4d": 0.1, "Ag 4d": 0.071}}, "ground_state": {"method": "r²SCAN", "program": "our DFT code", "energy_above_hull_meV_per_atom": 0, "magnetic_order": "none"}, "notes_on_the_results": {"notes": ["Within 1.5 eV of the Fermi level the density of states, per eV and atom and averaged over about 0.1 eV, is highest (0.86) at +1.30 eV. Within 1.5 eV of the Fermi level it is lowest (0.28) at the lower end of that range."]}, "run_times": {"this_property": ["Our DFT code, r²SCAN single point with density of states (6 atoms, 567 k-points, 3,072-point k-mesh for the density of states): 19 s on 16 vCPUs (AMD EPYC)."]}}